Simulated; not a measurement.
{"fragment": "CHC", "formula": "C2H", "face": "γ-TiAl(110)", "about": "Part of a network of reactions for the thermal atomic layer deposition of TiAl on itself. The slab was cut from the crystal at rev-vdW-DF2's lattice (a = 2.808, c = 4.064 Å), and is 8.4 Å thick, with its lowest 57% of atoms held and Al outermost. Its indices are those of the usual four-atom cell, whose a is √2 times that one. In rev-vdW-DF2 it had the lowest surface energy, by only 1 to 3%, of 8 endings of 5 low-index faces that aren't polar, each in its smallest cell, at chemical potentials midway between those of the film's equilibria with its two neighbouring solids. In rev-vdW-DF2's tests of this slab with Cl, CO and an adatom, a finer k-mesh than the energies' moved an energy of adsorption by up to 0.02 eV (1.3%), a wider cell (where the site was the same) by 0.02 eV (1.4%), and more held layers by 0.09 eV (6.0%), where the percentages are of those energies' mean size. The film is taken to be this form of the crystal, though it may grow in another, or be amorphous. The clean slab has no moment in rev-vdW-DF2, but r²SCAN+rVV10 has a magnetic state that is 5 meV an atom lower, which isn't used.", "method": "Plane-wave PAW DFT. rev-vdW-DF2 made the structures and vibrations, from starts that learned potentials proposed, and r²SCAN+rVV10, optB88-vdW and RPBE are single points on those structures. optB88-vdW is close kin to rev-vdW-DF2, so their agreement shows little, and RPBE has no dispersion, so it binds large fragments too weakly. A star marks what is adsorbed. Each fragment is alone in its cell on a clean face, where a film that grows is crowded and rough. Energies are electronic, with no zero-point energy unless they say so. The slab is Al48Ti36, with its lowest 48 atoms held, in a cell of 1.37 nm² by 22.5 Å, with a dipole correction. Its k-mesh is 2×2 shifted for structures and 3×3 for energies, which are extrapolated from a Gaussian smearing of 0.2 eV. Each energy had a search for lower electronic states. rev-vdW-DF2's also tested for a magnet, and the other methods have spin only where it found one. Free molecules and solids were relaxed in rev-vdW-DF2 too, in cells and meshes of their own, and each method has one cutoff for them and the slab. Atoms count as bonded within 1.22 times the sum of their covalent radii plus 0.1 Å, and hollows of different stacking aren't told apart. Wavenumbers are with the slab held still, so by the reduced mass the stretch of a bond to one of its atoms is too low, by up to about half where that atom is much the lighter.", "search": "The learned potential PET-MAD relaxed 40 starts, which were made by docking it at random sites. It then tried 16 changes to the lowest. Another learned potential relaxed 48 more starts. DFT relaxed 2 of the proposed structures.", "known_errors": ["Against 9 binding energies of H, O and small molecules on Ru, Rh and Ir, derived from measurements, the mean absolute error was 0.33 eV (29% of the mean size) in rev-vdW-DF2, 0.49 (43%) in r²SCAN+rVV10, 0.33 (29%) in optB88-vdW and 0.29 (25%) in RPBE. In rev-vdW-DF2, all of them were too strong. RPBE's error is mostly that of NH₃ and two alkanes, which it binds too weakly or not at all. In rev-vdW-DF2, 7 differences between them of over 0.2 eV (0.61 on average) were 25% off, and 100% had the right sign. So rev-vdW-DF2 missed our pass mark (0.2 eV and 25%, with differences under 50% off and 85% right in sign). Trends between faces are barely tested. No measured case had a halogen, a precursor or a large ligand, or was on Mo or a compound.", "A random 75 early fragments were searched again, about three times as hard and from another seed. In rev-vdW-DF2 that found a state over 0.1 eV lower (3% of a mean formation energy) in 6 of them, by at most 0.8 eV. The larger ones among them had had about 50 to 65 starts on PET-MAD, where later ones have 112."], "formation_energy_eV": {"reaction": "2 CH4(g) → CHC* + 3.5 H2(g)", "rev-vdW-DF2": 2.07, "r²SCAN+rVV10": 2.32, "optB88-vdW": 2.04, "RPBE": 2.82, "range": "0.78 eV, 34% of their mean size (0.28 eV without RPBE)", "signs": "agree"}, "in_rev-vdW-DF2": {"bonded": "C to 2 Al and 2 Ti; C to 2 Al and 1 Ti", "bonds_to_the_slab_Å": {"C1–Ti(s)": [2.02, 2.13], "C1–Al(s)": [2.12, 2.18], "C2–Al(s)": [2.05, 2.12], "C2–Ti(s)": [2.36]}, "own_bonds_Å": {"C1–C2": 1.44, "C2–H3": 1.1}, "bader_charge_e": -2.66, "bader_charges_e": {"C1": -1.51, "C2": -1.19, "H3": 0.04}, "work_function_eV": {"clean": 4.29, "with_it": 4.16}, "d_band_centre_of_the_bonded_atoms_when_clean_eV": 1.13, "largest_move_of_a_slab_atom_Å": 0.3, "wavenumbers_cm-1": "316 357 409 463 516 730 1004 1117 2967", "poses_and_their_eV_above_it_on_the_structures_mesh": [["C to 2 Al and 2 Ti; C to 2 Al and 1 Ti", 0.0], ["C to 2 Al and 2 Ti; C to 1 Al and 2 Ti", 0.56]], "structure_Å": "C1 0.00 0.00 0.22; C2 -0.68 -1.12 0.82; H3 -0.38 -1.50 1.80; Ti(s) 0.20 -1.43 -1.35; Ti(s) 0.15 1.41 -1.23; Al(s) 2.18 0.06 0.09; Al(s) -2.11 0.20 0.16; Al(s) -1.86 -2.67 -0.03"}, "run_times": ["a search for a fragment's poses with the learned potential PET-MAD (87 atoms): 148 s on 16 vCPUs (AMD EPYC).", "relaxations with a learned potential, and not DFT (87 atoms): 7 s on one shared H100.", "rev-vdW-DF2 relaxation of a slab, 3 runs (84 to 87 atoms): 24 to 111 s each on 16 vCPUs (AMD EPYC, Intel Xeon).", "rev-vdW-DF2 single point on a slab, with a search for lower electronic states, 3 runs (84 to 87 atoms): 16 to 358 s each on 16 vCPUs (AMD EPYC, Intel Xeon).", "r²SCAN+rVV10 single point on a slab, with a search for lower electronic states, 2 runs (84 to 87 atoms): 80 to 116 s each on 16 vCPUs (AMD EPYC).", "optB88-vdW single point on a slab, with a search for lower electronic states, 2 runs (84 to 87 atoms): 35 to 41 s each on 16 vCPUs (AMD EPYC).", "RPBE single point on a slab, with a search for lower electronic states, 2 runs (84 to 87 atoms): 23 to 24 s each on 16 vCPUs (AMD EPYC).", "rev-vdW-DF2 force constants of an adsorbate by finite differences in the DFT code (87 atoms): 303 s on 16 vCPUs (AMD EPYC)."]}